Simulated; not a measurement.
{"material": "amorphous SiO₂/largely crystalline HfO₂ with an oxide layer of Sc, at 3.6×10¹⁴ cations/cm²", "family": "thinner and thicker dipole layers between amorphous silica and largely crystalline hafnia", "design": {"dopant": "Sc", "codopant": null, "share": 50, "cations": 4}, "added_cations_1e14_per_cm2": {"Sc": 3.63}, "method": "Learned potentials made this structure. NEP89 quenched the two films, and PET-MAD relaxed them, and then, with every mass set to 25 u, melted the middle of the stack at 5000 K, held it at 3200 K for 4.5 ps, cooled it to 1400 K in 9 ps and then to 100 K, and relaxed it. r²SCAN at 500 eV (PAW, Γ point, dipole correction) then relaxed it for up to 12 steps, towards 0.12 eV/Å. Atoms tagged 0 stayed where the potentials put them, and those tagged 2 moved as one body. The undoped stacks' and crystalline oxides' values were calculated beforehand in the DFT code, with the same PAW files. A threshold shift is the vacuum step of a blank, which is the same stack with a layer of HfO₂, less this stack's. The blank's layer has as many cations as this one. What HSE06 adds to the blank is taken from a blank with eight. No cell was tested for whether bonds still join the silica to the hafnia.", "check_against_measurements": "At this dose the method failed its check. With La, Al and Y, mean shifts from the blank were 0.165 V off, where predicting no shift gives 0.166, though the three came out in the measured order. From the stack with no layer, which wasn't the check's zero, they were 0.05 V off. The measured values were interpolated or scaled from other doses, and the other elements and quantities are unchecked at this one. Measured with Sc alone, in other stacks: −0.05 V for a whole film of its oxide, with fixed charge taken out (Adachi et al., ECS Transactions 11(4), 157, 2007).", "limits": "There is no silicon channel, gate metal or fixed charge, and the layer was put at the interface by hand. The potentials have no explicit long-range electrostatics. PET-MAD's energies favour large dipoles more than r²SCAN's do, so it probably exaggerates differences between layers. The slab's free faces can set its gap. The melt's height is fixed by an assumed volume for each oxide, which the added thickness mostly repeats.", "note": "This is one small glass. Its step scatters from glass to glass by 0.6 to 1.2 V, depending on the layer, so only the mean of many is a prediction. A state's shares are as the DFT code divides it among the atoms, and another division would give other shares.", "zero_of_the_shifts": "The blank only adds HfO₂ to HfO₂, which should shift nothing, yet its vacuum step lies 0.21 ± 0.05 V from that of the stack with no layer, for an unknown cause. So the zero of these shifts is unsure by about that much, and those from the blank were mostly more negative than the measured ones. This layer's mean shift is negative from the blank and positive from the stack with no layer, so the calculation doesn't show which way it moves a threshold.", "threshold_shift_of_all_cells_V": {"mean": -0.007, "standard_error": 0.067, "cells": 128, "mean_from_the_stack_with_no_layer": 0.206}, "r2SCAN": {"vacuum_step_hafnia_less_silica_eV": -1.907, "slab_gap_eV": 4.23, "highest_filled_state_shares": {"Si": 0.03, "O": 0.95, "Hf": 0.01, "Sc": 0.01}, "lowest_empty_state_shares": {"Si": 0.0, "O": 0.41, "Hf": 0.55, "Sc": 0.04}, "threshold_shift_V": -0.051, "largest_force_left_eV_per_angstrom": 0.098, "dopants": {"Sc": {"effective_coordination_number": 5.02, "oxygen_bond_angstrom": 2.072, "share_of_its_oxygens_on_Si": 0.35, "share_of_its_oxygens_on_Hf": 0.85}}, "Si_O_Si_bridges": 38, "oxygens_on_one_Si": 20, "O_O_bonds": 0}, "structure_from_the_learned_potentials": {"cell_angstrom": [10.5, 10.5, 28.0], "elements": "Si Si Si O Si O Si O O O O Si Si Si Si O O Si O Si Si O O Si O Si O O Si O O Si O Si O Si Si O Si Si Si O O O O O O O O Si O O O O Si O O O O O O O O O O O O O O O O O O Hf Hf O O O O O O O O O Hf O O O O O O O O Hf O O O Hf O Hf O O Hf O Hf Hf Hf O O O Hf O O Hf Hf O O Hf O O Hf Hf O O O Hf Hf O O Hf Hf O Hf O O O O Hf Hf O O Hf O O O Sc Sc O O Sc O O O Sc", "tags": "1011110001110111010111011010011010000100011100000101010010010000010101112111121121112221222121112212112211222222221122221121211112112121121212211111111111", "positions_angstrom": [[4.256, 7.095, 10.617], [4.583, 10.281, 6.379], [4.091, 5.127, 12.545], [0.505, 2.057, 10.983], [6.494, 7.77, 16.752], [8.425, 3.847, 10.276], [7.96, 3.932, 8.765], [3.571, 0.845, 5.622], [2.392, 4.998, 7.884], [2.701, 10.282, 12.358], [5.698, 6.922, 9.9], [8.5, 6.312, 12.032], [2.43, 1.911, 6.138], [3.589, 9.965, 11.052], [4.932, 2.908, 10.806], [2.974, 0.616, 10.042], [4.439, 0.126, 7.982], [3.584, 0.313, 15.516], [9.932, 1.533, 7.638], [7.789, 3.49, 11.695], [9.635, 1.36, 11.424], [4.353, 6.713, 12.21], [4.771, 2.489, 9.16], [7.49, 9.944, 15.131], [6.418, 2.651, 11.41], [3.667, 1.329, 8.784], [3.149, 6.168, 9.93], [2.744, 3.464, 5.71], [8.448, 7.494, 6.936], [8.952, 9.32, 14.81], [3.536, 8.524, 10.392], [3.612, 7.319, 6.666], [4.587, 4.494, 13.95], [7.721, 10.218, 6.198], [0.664, 5.128, 6.018], [2.115, 6.365, 8.715], [6.062, 6.389, 8.405], [7.189, 3.355, 16.838], [2.249, 4.91, 6.259], [8.604, 1.15, 8.491], [9.87, 1.815, 6.034], [4.63, 4.451, 11.148], [10.236, 8.404, 10.89], [8.689, 6.417, 10.406], [9.361, 3.34, 5.696], [0.924, 1.578, 5.569], [7.606, 2.42, 8.306], [9.434, 7.773, 8.214], [8.337, 8.736, 5.896], [9.88, 7.333, 9.731], [4.711, 6.505, 7.545], [4.02, 2.13, 11.933], [7.852, 10.403, 7.81], [9.904, 5.118, 18.797], [9.651, 4.77, 6.44], [9.295, 4.494, 8.013], [0.679, 6.417, 9.414], [6.132, 10.405, 5.853], [3.072, 6.178, 5.61], [8.001, 7.744, 12.601], [4.128, 8.732, 6.08], [7.008, 7.414, 7.63], [8.808, 6.131, 6.106], [6.715, 4.896, 8.394], [2.352, 7.602, 7.676], [9.931, 0.134, 12.437], [8.712, 0.802, 5.454], [6.797, 0.344, 13.975], [2.51, 1.845, 7.766], [8.854, 0.876, 10.065], [9.988, 6.274, 12.766], [8.759, 2.406, 12.362], [8.705, 1.636, 22.472], [3.462, 6.957, 18.408], [3.256, 10.307, 18.414], [7.272, 8.444, 18.026], [10.163, 10.365, 16.956], [8.674, 3.387, 20.518], [2.065, 3.156, 16.676], [2.098, 0.168, 16.196], [1.02, 8.622, 22.546], [4.416, 8.701, 18.956], [4.128, 9.79, 14.431], [1.617, 2.47, 13.866], [4.829, 5.125, 21.002], [8.708, 8.629, 22.482], [8.672, 10.376, 20.526], [2.191, 8.454, 17.637], [5.949, 3.378, 20.706], [3.459, 1.629, 22.484], [8.678, 6.887, 20.516], [4.542, 0.161, 16.865], [0.704, 6.881, 20.716], [3.264, 3.38, 18.372], [7.386, 5.087, 18.76], [10.24, 6.955, 16.844], [3.46, 8.62, 22.472], [7.418, 6.878, 22.098], [2.08, 1.518, 18.599], [10.085, 5.133, 21.003], [7.661, 4.947, 12.424], [4.697, 3.416, 16.955], [7.413, 3.382, 22.098], [3.426, 6.858, 20.524], [8.763, 6.866, 18.368], [6.036, 1.694, 17.29], [10.085, 8.628, 21.015], [3.419, 10.382, 20.527], [3.42, 3.369, 20.518], [3.458, 5.116, 22.478], [10.085, 1.63, 21.01], [1.018, 1.631, 22.54], [1.015, 5.13, 22.536], [7.416, 10.38, 22.106], [5.012, 0.593, 13.185], [7.449, 0.352, 16.519], [0.697, 3.38, 20.72], [2.17, 10.376, 22.115], [6.269, 8.626, 22.53], [0.698, 10.378, 20.732], [8.579, 3.336, 18.413], [6.063, 4.992, 17.334], [6.264, 5.129, 22.527], [5.052, 6.953, 17.029], [8.705, 5.137, 22.469], [2.833, 3.642, 14.728], [0.542, 8.702, 16.269], [5.145, 10.196, 11.457], [4.598, 1.634, 18.864], [2.168, 6.872, 22.109], [9.739, 8.733, 12.88], [2.479, 4.916, 12.776], [4.828, 1.63, 21.008], [9.725, 8.593, 18.907], [6.266, 1.635, 22.531], [9.888, 1.641, 18.844], [7.34, 1.621, 18.732], [4.836, 8.624, 21.005], [0.644, 1.636, 17.192], [5.944, 10.379, 20.721], [6.458, 8.704, 15.475], [2.169, 3.376, 22.107], [5.95, 6.874, 20.707], [4.634, 5.121, 18.864], [1.609, 5.298, 15.244], [1.963, 1.633, 12.131], [1.226, 6.259, 13.579], [7.43, 6.42, 16.592], [2.241, 5.302, 18.191], [8.578, 10.315, 18.395], [9.982, 3.288, 16.888], [0.816, 8.203, 14.308], [4.02, 1.749, 14.84], [0.648, 5.003, 17.004]]}, "structure_after_r2SCAN": {"cell_angstrom": [10.5, 10.5, 28.0], "elements": "Si Si Si O Si O Si O O O O Si Si Si Si O O Si O Si Si O O Si O Si O O Si O O Si O Si O Si Si O Si Si Si O O O O O O O O Si O O O O Si O O O O O O O O O O O O O O O O O O Hf Hf O O O O O O O O O Hf O O O O O O O O Hf O O O Hf O Hf O O Hf O Hf Hf Hf O O O Hf O O Hf Hf O O Hf O O Hf Hf O O O Hf Hf O O Hf Hf O Hf O O O O Hf Hf O O Hf O O O Sc Sc O O Sc O O O Sc", "tags": "1011110001110111010111011010011010000100011100000101010010010000010101112111121121112221222121112212112211222222221122221121211112112121121212211111111111", "positions_angstrom": [[4.278, 7.155, 10.566], [4.583, 10.281, 6.379], [4.297, 5.146, 12.421], [0.547, 2.242, 10.946], [6.906, 7.829, 16.463], [8.326, 3.862, 10.296], [7.96, 3.932, 8.765], [3.571, 0.845, 5.622], [2.392, 4.998, 7.884], [2.546, 10.148, 12.263], [5.727, 6.936, 9.896], [8.727, 6.31, 12.074], [2.43, 1.911, 6.138], [3.583, 9.999, 11.061], [4.953, 2.938, 10.77], [2.962, 0.657, 10.051], [4.439, 0.126, 7.982], [4.001, 0.397, 15.223], [9.932, 1.533, 7.638], [7.82, 3.533, 11.761], [9.718, 1.47, 11.364], [4.34, 6.764, 12.164], [4.771, 2.489, 9.16], [7.878, 10.023, 14.905], [6.41, 2.627, 11.577], [3.667, 1.329, 8.784], [3.143, 6.215, 9.945], [2.744, 3.464, 5.71], [8.448, 7.494, 6.936], [9.356, 9.407, 14.664], [3.639, 8.597, 10.311], [3.612, 7.319, 6.666], [4.878, 4.566, 13.798], [7.721, 10.218, 6.198], [0.664, 5.128, 6.018], [2.115, 6.365, 8.715], [6.062, 6.389, 8.405], [7.615, 3.413, 16.58], [2.249, 4.91, 6.259], [8.604, 1.15, 8.491], [9.87, 1.815, 6.034], [4.868, 4.526, 11.014], [10.384, 8.433, 10.783], [8.757, 6.441, 10.44], [9.361, 3.34, 5.696], [0.924, 1.578, 5.569], [7.606, 2.42, 8.306], [9.434, 7.773, 8.214], [8.337, 8.736, 5.896], [9.92, 7.324, 9.698], [4.711, 6.505, 7.545], [3.996, 2.223, 11.881], [7.852, 10.403, 7.81], [10.329, 5.19, 18.539], [9.651, 4.77, 6.44], [9.295, 4.494, 8.013], [0.676, 6.36, 9.389], [6.132, 10.405, 5.853], [3.072, 6.178, 5.61], [8.362, 7.767, 12.676], [4.128, 8.732, 6.08], [7.008, 7.414, 7.63], [8.808, 6.131, 6.106], [6.715, 4.896, 8.394], [2.352, 7.602, 7.676], [10.19, 0.254, 12.33], [8.712, 0.802, 5.454], [7.245, 0.424, 13.723], [2.51, 1.845, 7.766], [8.883, 0.919, 10.069], [10.264, 6.14, 12.641], [8.817, 2.439, 12.357], [9.138, 1.709, 22.193], [3.898, 7.026, 18.131], [3.676, 10.373, 18.121], [7.695, 8.499, 17.737], [10.603, 10.437, 16.712], [9.108, 3.46, 20.239], [2.472, 3.278, 16.467], [2.532, 0.21, 15.917], [1.454, 8.695, 22.267], [4.841, 8.774, 18.676], [4.539, 9.978, 14.051], [1.793, 2.359, 13.928], [5.262, 5.197, 20.723], [9.142, 8.701, 22.203], [9.105, 10.448, 20.247], [2.614, 8.505, 17.364], [6.382, 3.45, 20.427], [3.892, 1.702, 22.205], [9.111, 6.959, 20.237], [4.961, 0.225, 16.567], [1.138, 6.953, 20.438], [3.696, 3.461, 18.114], [7.817, 5.17, 18.472], [10.649, 7.022, 16.598], [3.894, 8.692, 22.193], [7.852, 6.95, 21.819], [2.503, 1.574, 18.292], [10.518, 5.205, 20.724], [7.8, 4.992, 12.493], [5.126, 3.479, 16.721], [7.847, 3.455, 21.819], [3.859, 6.931, 20.245], [9.18, 6.941, 18.087], [6.454, 1.77, 17.052], [10.518, 8.7, 20.736], [3.853, 10.454, 20.248], [3.854, 3.441, 20.239], [3.892, 5.188, 22.199], [10.519, 1.703, 20.731], [1.451, 1.703, 22.261], [1.449, 5.203, 22.257], [7.85, 10.452, 21.827], [5.487, 0.882, 12.957], [7.845, 0.423, 16.285], [1.13, 3.453, 20.441], [2.603, 10.448, 21.836], [6.703, 8.698, 22.251], [1.132, 10.45, 20.453], [9.009, 3.405, 18.131], [6.497, 5.058, 17.049], [6.697, 5.201, 22.248], [5.472, 7.016, 16.744], [9.139, 5.209, 22.19], [3.104, 3.638, 14.502], [0.951, 8.765, 16.026], [5.147, 10.349, 11.366], [5.021, 1.678, 18.598], [2.602, 6.944, 21.83], [10.087, 8.818, 12.756], [2.713, 4.747, 12.609], [5.262, 1.702, 20.729], [10.147, 8.667, 18.631], [6.7, 1.708, 22.252], [10.323, 1.718, 18.553], [7.765, 1.701, 18.486], [5.27, 8.696, 20.726], [1.068, 1.718, 16.867], [6.377, 10.452, 20.442], [6.834, 8.788, 15.205], [2.602, 3.449, 21.828], [6.384, 6.947, 20.428], [5.078, 5.204, 18.59], [1.979, 5.375, 15.002], [1.923, 1.551, 12.115], [1.55, 6.267, 13.32], [7.853, 6.491, 16.286], [2.674, 5.381, 17.953], [9.019, 10.402, 18.122], [10.399, 3.372, 16.615], [1.151, 8.199, 14.076], [4.432, 1.875, 14.63], [1.064, 5.085, 16.775]]}, "run_times": ["melt and quench of 2 cells with the learned potential PET-MAD, 64 runs (154 atoms): 1,883 to 4,346 s each on 4 vCPUs (AMD EPYC, Intel Xeon).", "r²SCAN relaxation, 128 runs (154 atoms): 101 to 874 s each on 16 vCPUs (AMD EPYC, Intel Xeon).", "HSE06 single point, 4 runs (154 atoms): 328 to 434 s each on 16 vCPUs (AMD EPYC)."]}